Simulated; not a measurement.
{"formula": "Bi2NiSnO6", "space_group": "P2_1/c", "property": "orbital make-up of the electronic states", "method": {"name": "r²SCAN+U (U = 2.4 eV on Ni), with Löwdin's projections of the states", "program": "our DFT code", "known_error": "In our tests on eleven compounds of Cr to Ni, VASP's U, which acts on other orbitals than our DFT code's, gave the d states 1 to 9 points more of the valence edge, in one made the lowest empty state another band's, and moved the d states' centre up by up to 0.4 eV and the anion's p down by up to 0.6 in the five where those were compared, while another choice of orbitals often changes a share by 10 to 60% of itself."}, "notes": ["Our DFT code projects the states on free atoms' orbitals, made orthogonal by Löwdin's method, and our own script averages over energy, so counts and shares are approximate.", "A shell's centre is the mean energy of the middle 80% of its filled states, over all its element's atoms, and its marks are the means around their 10% and 90% points. Its count includes its share of the bonds, so a formally empty shell has one too.", "What a shell has below the lowest energy that is counted, as in the 2s bands of N, O and F, is left out, so its count can be short.", "Energies are from the valence-band top, and states are counted down to −12 eV, or −17 for Bi 6s and Sn 5s. A shell may have gaps between its marks, so its centre is a mean and needn't be a level. Weight in a distant band can pull a mark far out, and the centre too.", "The U lowers the filled states of the shell that it acts on and raises the empty ones, so these figures depend on its size.", "The shares of the highest filled and the lowest empty state are means over any states that are degenerate with them. Those within 0.3 eV can differ, since a flatter band nearby can outweigh that state.", "The rest of the states lies in shells that aren't named, such as most elements' outer s, or in no orbital, as between the atoms. Most metals' empty p shells aren't projected on, so their neighbours' counts and shares take in part of that weight.", "These states are calculated without spin–orbit coupling, which would split Bi 6p and Sn 5p.", "The remaining notes are on the crystal's structure and ground state.", "In our tests on oxides of divalent Mn or Ni, the gap in r²SCAN with a U was mostly too narrow, by up to 1.8 eV.", "With spin–orbit coupling a gap in r²SCAN+U is usually too narrow, so it needn't be nearer the real one than the gap without.", "r²SCAN+U can choose the wrong magnetic order, or give one to a crystal that really has none."], "structure": {"cell": {"a": 5.491, "b": 5.839, "c": 9.589, "beta": 124.41}, "sites": [["Bi", "4e", 0.2409, 0.0483, 0.7507], ["Ni", "2a", 0, 0, 0], ["Sn", "2d", 0.5, 0, 0.5], ["O", "4e", 0.1365, 0.1863, 0.4514], ["O", "4e", 0.2707, 0.6953, 0.4495], ["O", "4e", 0.3621, 0.0346, 0.25]], "relaxed_in": "r²SCAN+U (U = 2.4 eV on Ni)", "starting_structure": "a calculated one from the Alexandria database"}, "values": {"filled_shells": {"Bi 6s": {"electrons_per_atom": 1.8, "centre_eV": -8.34, "lower_mark_eV": -10.0, "upper_mark_eV": -0.5}, "Bi 6p": {"electrons_per_atom": 1.3, "centre_eV": -3.91, "lower_mark_eV": -5.5, "upper_mark_eV": -1.9}, "Ni 3d": {"electrons_per_atom": 8.2, "centre_eV": -3.01, "lower_mark_eV": -5.3, "upper_mark_eV": -1.2}, "Sn 5s": {"electrons_per_atom": 0.6, "centre_eV": -6.98, "lower_mark_eV": -7.6, "upper_mark_eV": -4.8}, "Sn 5p": {"electrons_per_atom": 0.9, "centre_eV": -4.58, "lower_mark_eV": -6.7, "upper_mark_eV": -2.3}, "O 2p": {"electrons_per_atom": 5.1, "centre_eV": -2.85, "lower_mark_eV": -5.8, "upper_mark_eV": -0.8}}, "shares_within_0.3_eV_of_the_valence_band_top_percent": {"O 2p": 74, "Bi 6s": 16, "Ni 3d": 6, "Bi 6p": 1, "the rest": 2}, "shares_within_0.3_eV_of_the_conduction_band_bottom_percent": {"Ni 3d": 47, "Bi 6p": 23, "O 2p": 11, "Sn 5s": 7, "Sn 5p": 1, "the rest": 11}, "shares_of_the_highest_filled_state_percent": {"O 2p": 75, "Bi 6s": 17, "Ni 3d": 5, "Bi 6p": 1, "the rest": 2}, "shares_of_the_lowest_empty_state_percent": {"Ni 3d": 52, "Bi 6p": 18, "O 2p": 11, "Sn 5s": 8, "the rest": 11}}, "ground_state": {"method": "r²SCAN+U", "program": "our DFT code", "energy_above_hull_meV_per_atom": 61, "magnetic_order": "antiferromagnetic"}, "run_times": {"this_property": ["Our DFT code, r²SCAN+U single point with density of states (20 atoms, 100 k-points, 700-point k-mesh for the density of states, spin-polarised): 2.4 min on 16 vCPUs (AMD EPYC)."]}}